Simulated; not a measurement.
{"formula": "MgZn2O3", "space_group": "Immm", "property": "electric field gradients and quadrupole couplings", "method": {"name": "r²SCAN", "program": "dft", "known_error": "In our tests on 74 crystals, 83 quadrupole couplings of various elements lay typically 10% from the measured ones, and within 25% four times in five, though small ones can be far off."}, "notes": ["The gradients are for atoms at rest. Vzz is the tensor's principal value of largest size. A coupling is the size of eQVzz/h, for the isotope's tabulated quadrupole moment Q (Stone, IAEA, INDC(NDS)-0833, 2021). A site's number counts its element's sites in the structure's order.", "The remaining notes are on the crystal's structure and ground state.", "The gap of an oxide of Zn, Cd, In or tetravalent Sn in r²SCAN is often half the real one."], "caution": "The crystal's structure or ground state is in some doubt; see the notes after the results.", "values": {"sites": {"Mg": {"Vzz_1e21_V_per_m2": -0.168, "asymmetry": 0.27, "isotope": "25Mg", "quadrupole_coupling_size_MHz": 0.809, "highest_NQR_line_MHz": 0.239}, "Zn": {"Vzz_1e21_V_per_m2": 0.21, "asymmetry": 0.72, "Vzz_axis": "along a", "isotope": "67Zn", "quadrupole_coupling_size_MHz": 0.614, "highest_NQR_line_MHz": 0.17}, "O1": {"Vzz_1e21_V_per_m2": -3.62, "asymmetry": 0.1, "isotope": "17O", "quadrupole_coupling_size_MHz": 2.24, "highest_NQR_line_MHz": 0.671}, "O2": {"Vzz_1e21_V_per_m2": 1.9, "asymmetry": 0.11, "isotope": "17O", "quadrupole_coupling_size_MHz": 1.18, "highest_NQR_line_MHz": 0.352}}}, "structure": {"cell": {"a": 3.007, "b": 4.246, "c": 9.005}, "sites": [["Mg", "2a", 0, 0, 0], ["Zn", "4i", 0, 0, 0.3324], ["O", "2d", 0.5, 0, 0.5], ["O", "4j", 0.5, 0, 0.1633]], "relaxed_in": "r²SCAN", "starting_structure": "a calculated one from the Alexandria database"}, "ground_state": {"method": "r²SCAN", "program": "dft", "energy_above_hull_meV_per_atom": 65, "magnetic_order": "none"}, "notes_on_the_results": {"notes": ["The remaining notes are on the crystal's structure and ground state.", "Another structure of this formula, one from Alexandria in space group Cc, lies 18 meV per atom below the crystal."]}, "run_times": {"this_property": ["r²SCAN single point with electric field gradients (6 atoms, 576 k-points): 7 s on 4 vCPUs (AMD EPYC)."]}}